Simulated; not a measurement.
{"formula": "Sr3PdZn2", "space_group": "Pnma", "property": "Bader charges", "method": {"name": "r²SCAN, with Bader's analysis of the density", "program": "our DFT code", "known_error": "In our tests on over 100 crystals, our DFT code's and VASP's mean charges of an element differed by 0.01 e in the median, and by about 0.3 e at most, in perchlorates, where our DFT code's match a calculation with all the electrons."}, "notes": ["Sites are numbered by element in the order of the structure's list, and are given only where an element's atoms differ by 0.05 e or more.", "A Bader charge is not an oxidation state: in a salt it's usually smaller, and in an alloy it also counts how the atoms share the space.", "Our own script averages the atoms' charges, and gives any maximum of the density on a bond between two like atoms of a non-metal or metalloid to those atoms.", "Electrons between the atoms, as in an electride, count as an atom's unless the density has a maximum there."], "caution": "The crystal's structure or ground state is in some doubt; see the notes after the results.", "structure": {"cell": {"a": 12.735, "b": 4.458, "c": 13.071}, "sites": [["Sr", "4c", 0.0584, 0.25, 0.1258], ["Sr", "4c", 0.2147, 0.25, 0.7972], ["Sr", "4c", 0.3857, 0.25, 0.0524], ["Pd", "4c", 0.1235, 0.25, 0.3682], ["Zn", "4c", 0.2922, 0.25, 0.4849], ["Zn", "4c", 0.4683, 0.25, 0.8149]], "relaxed_in": "r²SCAN", "starting_structure": "a calculated one from the Alexandria database"}, "values": {"mean_charges_e": {"Sr": 1.23, "Pd": -1.45, "Zn": -1.12}, "charges_of_unlike_sites_e": {"Zn1": -1.37, "Zn2": -0.87}, "mean_basin_volumes_Å3": {"Sr": 24.5, "Pd": 33.1, "Zn": 39.4}}, "ground_state": {"method": "r²SCAN", "program": "our DFT code", "energy_above_hull_meV_per_atom": 6, "magnetic_order": "none"}, "notes_on_the_results": {"notes": ["The remaining notes are on the crystal's structure and ground state.", "No moments are counted, by the atomic spheres and the net moment, but the run that gives the ground state's energy is spin-polarised, which the real crystal may not be. Its spin density's absolute value adds up to 0.06 μB per atom. Other results here may be for a state without spin."]}, "run_times": {"this_property": ["Our DFT code, r²SCAN single point with Bader charges (24 atoms, 126 k-points, spin-polarised): 7.1 min on 32 vCPUs (AMD EPYC)."]}}